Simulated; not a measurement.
{"formula": "CsFe(HPO4)F2", "space_group": "C222_1", "property": "electronic permittivity and Born charges", "method": {"name": "HSE06 perturbation theory, with the ions held, on the structure from r²SCAN+U (U = 2.5 eV on Fe), in its magnetic order", "program": "dft", "known_error": "In our tests of HSE06 on 15 magnetic insulators, beside four in which it gave no value or didn't finish, the electronic permittivity was typically 6% from the measured one, and no crystal's mean error was much over 10%, except in two compounds of Eu, whose values were 20 and 51% too high, but no tested crystal was molecular or hydrogen-bonded."}, "notes": ["The indices and the reflectance, at normal incidence, hold well below the gap and above the vibrations, and the polarisability is by Clausius and Mossotti's relation. A single permittivity is a mean over directions, and the single index and the reflectance follow from the mean electronic permittivity. The principal indices are listed lowest first, and the birefringence is their spread.", "Tensors have x along a and y in the plane of a and b, and a Born tensor is that of the atom at its site's listed position, with a row for each direction of the field. An element's sites are numbered in the structure's order.", "The structure's stability wasn't tested in HSE06.", "The remaining notes are on the crystal's structure and ground state.", "In our tests on oxides, the gap in r²SCAN with a U missed measured ones by 0.5 eV on average, and was about as often too wide as too narrow.", "r²SCAN+U can choose the wrong magnetic order, or give one to a crystal that really has none."], "values": {"electronic_permittivity": 2.6, "refractive_index": 1.61, "principal_refractive_indices": [1.587, 1.622, 1.632], "birefringence": 0.046, "reflectance_below_the_gap": 0.055, "electronic_polarisability_Å3_per_formula_unit": 11.9, "electronic_permittivity_tensor": [[2.63, 0, 0], [0, 2.52, 0], [0, 0, 2.66]], "born_charges_e": [{"site": "Cs1", "mean": 1.34, "tensor": [[1.34, 0, 0], [0, 1.38, 0.04], [0, 0.04, 1.31]]}, {"site": "Cs2", "mean": 1.35, "tensor": [[1.44, 0, -0.09], [0, 1.05, 0], [-0.07, 0, 1.57]]}, {"site": "Fe", "mean": 3.73, "tensor": [[3.78, -0.06, 0.28], [0.2, 3.49, 0.13], [0.24, 0.33, 3.91]]}, {"site": "H", "mean": 0.8, "tensor": [[0.69, -0.46, 0.21], [-0.63, 1.22, -0.37], [0.14, -0.18, 0.49]]}, {"site": "P", "mean": 3.76, "tensor": [[3.94, -0.7, -0.14], [-0.26, 3.37, 0.5], [-0.64, 0.19, 3.97]]}, {"site": "O1", "mean": -1.81, "tensor": [[-2.37, 0.95, -0.11], [0.72, -1.55, 0.12], [0.06, 0.08, -1.51]]}, {"site": "O2", "mean": -1.44, "tensor": [[-1.23, 0.03, -0.08], [-0.1, -2.14, -0.01], [-0.02, -0.04, -0.96]]}, {"site": "O3", "mean": -1.83, "tensor": [[-1.27, 0.2, 0.01], [0.1, -1.47, -0.82], [0.04, -0.84, -2.74]]}, {"site": "O4", "mean": -1.94, "tensor": [[-2.45, 0.4, -1.03], [0.36, -1.21, 0.43], [-1.13, 0.37, -2.17]]}, {"site": "F1", "mean": -1.38, "tensor": [[-0.79, 0, 0], [0, -2.04, -0.93], [0, -0.85, -1.31]]}, {"site": "F2", "mean": -1.27, "tensor": [[-1.31, 0, 0.56], [0, -1.04, 0], [0.68, 0, -1.46]]}, {"site": "F3", "mean": -1.28, "tensor": [[-1.43, -0.48, -0.14], [-0.69, -1.39, -0.01], [-0.11, 0, -1.04]]}]}, "structure": {"cell": {"a": 9.799, "b": 11.77, "c": 9.921}, "sites": [["Cs", "4a", 0.2307, 0, 0], ["Cs", "4b", 0, 0.2643, 0.25], ["Fe", "8c", 0.127, 0.3645, 0.8837], ["H", "8c", 0.1236, 0.0286, 0.6296], ["P", "8c", 0.1388, 0.2107, 0.6106], ["O", "8c", 0.044, 0.2976, 0.5456], ["O", "8c", 0.0662, 0.0923, 0.5948], ["O", "8c", 0.1646, 0.2353, 0.7597], ["O", "8c", 0.2255, 0.291, 0.0342], ["F", "4a", 0.5939, 0, 0], ["F", "4b", 0, 0.5592, 0.25], ["F", "8c", 0.2171, 0.0603, 0.3047]], "relaxed_in": "r²SCAN+U (U = 2.5 eV on Fe)", "starting_structure": "a calculated one from the Materials Cloud three-dimensional crystals database, as copied in the data set Massive Atomic Diversity"}, "ground_state": {"method": "r²SCAN+U", "program": "dft", "energy_above_hull_meV_per_atom": 0, "magnetic_order": "antiferromagnetic"}, "run_times": {"this_property": ["HSE06 single point (80 atoms, 4 k-points, spin-polarised): 1.9 min on 16 vCPUs (AMD EPYC).", "HSE06 DFPT permittivity and Born charges with their ground state (80 atoms, 4 k-points, further k-points of its own for the field's response, spin-polarised): 15 min on 32 vCPUs (AMD EPYC).", "Together these used 8.4 vCPU-hours."]}}